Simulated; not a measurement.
{"formula": "BaCu2Al3", "space_group": "P6/mmm", "property": "relaxed structure and formation energy", "method": {"name": "r²SCAN", "program": "dft", "known_error": "On alloys and other crystals with few anions or none in our tests, it missed measured formation enthalpies by 0.05 eV per atom and volumes by 1.5% on average. Its competing phases and elements may have used any of our builds. Put on one zero, their energies agreed within 0.13 meV per atom in nine of ten, but about one magnetic run in fifty ended in another state."}, "notes": ["A learned potential took the relaxation's first steps, and DFT finished it. No distortion of lower symmetry was looked for, except any that an order of spins or orbitals brings, so the crystal may be unstable against one.", "The hull is built from a list of measured and predicted phases of these elements, in the same method. Most of those were relaxed by a learned potential and then loosely by DFT, which in a few left the potential's cell as it was.", "In our tests the cohesive energies of 22 transition metals missed by 0.4 eV per atom on average, and a compound carries its elements' errors in proportion.", "The states at the Fermi level are averaged over about 0.1 eV.", "The formation energy is relative to bcc Ba, fcc Cu and fcc Al."], "values": {"formation_energy_eV_per_atom": -0.24, "energy_above_hull_meV_per_atom": 96, "cohesive_energy_eV_per_atom": 3.67, "band_gap_eV": 0.0, "states_at_fermi_level_per_eV_per_atom": 0.33, "unenhanced_sommerfeld_coefficient_mJ_per_K2_per_mol_of_atoms": 0.77, "density_g_per_cm3": 4.98, "volume_Å3_per_atom": 19.18, "magnetic_order": "none", "dimensions_of_bonding": 3, "is_polar": false, "nearest_neighbours_Å": {"Cu–Al": 2.64, "Ba–Cu": 3.27}, "neighbours": {"Ba": "6 Cu at 3.27 Å, 12 Al at 3.51 Å and 2 Ba at 4.14 Å", "Cu": "6 Al at 2.64 Å, 3 Ba at 3.27 Å and 3 Cu at 3.27 Å", "Al": "4 Cu at 2.64 Å, 4 Al at 2.83 Å and 4 Ba at 3.51 Å [icosahedron]"}, "lowest_mixture_of_other_formulas": [{"formula": "BaCuAl2", "space_group": "Cmcm", "share_of_atoms": 0.522, "formation_energy_eV_per_atom": -0.318, "structure_is_by_analogy": true}, {"formula": "BaCu2Al5", "space_group": "Immm", "share_of_atoms": 0.29, "formation_energy_eV_per_atom": -0.298, "structure_is_from": "Alexandria"}, {"formula": "Cu9Al4", "space_group": "P-43m", "share_of_atoms": 0.188, "formation_energy_eV_per_atom": -0.23, "structure_is_from": "the Materials Project"}], "energy_above_that_mixture_meV_per_atom": 56}, "structure": {"cell": {"a": 5.662, "c": 4.144}, "sites": [["Ba", "1a", 0, 0, 0], ["Cu", "2c", "1/3", "2/3", 0], ["Al", "3g", 0.5, 0, 0.5]], "relaxed_in": "r²SCAN", "before_relaxation": {"source": "a calculated one from the Alexandria database", "space_group": "P6/mmm", "cell": {"a": 5.656, "c": 4.224}, "sites": [["Ba", "1a", 0, 0, 0], ["Cu", "2c", "1/3", "2/3", 0], ["Al", "3g", 0.5, 0, 0.5]]}}, "notes_on_the_results": {"notes": ["The crystal lies 96 meV per atom above another structure of this formula, one from OQMD in space group Cmcm. That structure has a formation energy of −0.336 eV per atom and 19.1 Å³ per atom, and is listed with 12 atoms in its primitive cell. On its own mesh of k-points, that structure's gap is zero in r²SCAN.", "No lower state came from starting with parallel spins."]}, "run_times": {"relaxation_and_ground_state": ["The learned potential PET-MAD, first guess at the structure, which DFT may not use (6 atoms): 17 s on 4 vCPUs (AMD EPYC).", "r²SCAN single point, 5 runs (6 atoms): from 7 s (324 k-points, light settings) to 14 s (972 k-points) on 4 vCPUs (Intel Xeon), summing to 59 s.", "r²SCAN relaxation (6 atoms, 441 k-points, 4 steps): 15 s on 4 vCPUs (Intel Xeon).", "r²SCAN relaxation (6 atoms, 972 k-points, 4 steps): 8 s on 16 vCPUs (Intel Xeon).", "r²SCAN single point with band energies (6 atoms, 490 k-points, bands at 171 k-points): 14 s on 4 vCPUs (Intel Xeon).", "Together these used 9.1 vCPU-minutes."]}}